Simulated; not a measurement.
{"formula": "EuCo2P2", "space_group": "I4/mmm", "property": "magnetic ordering temperature, exchange couplings and magnons", "method": {"name": "r²SCAN+U (U = 5.4 eV on Eu) linear response, with a classical Monte Carlo", "program": "The DFT code and UppASD 6.0.2"}, "notes": ["The spins are turned slightly, with all the electrons free to relax, and the energy is mapped on E = −Σ J e·e over pairs of unit vectors, so a positive J favours parallel spins.", "The Curie–Weiss temperature is much rougher than an ordering temperature, and can have the wrong sign where couplings compete.", "A coupling's neighbours are the number of such pairs that an atom of its first site has, on average.", "The remaining notes are on the crystal's structure and ground state.", "r²SCAN puts Eu's filled 4f levels too high, which narrows the gap of a compound of divalent Eu or closes it, and its volume can be 5% too small.", "r²SCAN can give a metal moments that are too large, or that the real one lacks, and can choose the wrong order."], "caution": "Some of these results are doubtful; see the notes after them.", "values": {"curie_temperature_K": 165, "mean_field_temperature_K": 202, "curie_weiss_temperature_K": 56, "model_keeps_the_order": true, "magnon_bandwidth_meV": 266, "mean_spins_with_what_they_induce_μB": {"Eu": 7.09, "Co": 0.6}, "chief_couplings": [{"pair": "Co–Co", "distance_Å": 2.67, "neighbours": 4, "J_meV": 6.09}, {"pair": "Co–Co", "distance_Å": 3.78, "neighbours": 4, "J_meV": -1.55}, {"pair": "Co–Co", "distance_Å": 5.34, "neighbours": 4, "J_meV": 4.23}, {"pair": "Co–Co", "distance_Å": 8.01, "neighbours": 4, "J_meV": 1.88}, {"pair": "Eu–Co", "distance_Å": 3.3, "neighbours": 8, "J_meV": -0.55}, {"pair": "Eu–Co", "distance_Å": 5.01, "neighbours": 16, "J_meV": 0.9}, {"pair": "Eu–Eu", "distance_Å": 3.78, "neighbours": 4, "J_meV": 2.55}]}, "measured": ["The measured magnetic order of its Eu atoms is antiferromagnetic, helical, k = (0, 0, 0.852), at 15 K, by neutron diffraction, on a single crystal (quoted by Sangeetha et al., arXiv:1607.00247, 2016).", "The measured Néel temperature of its Eu atoms is 65.7 K, from the heat capacity's peak, on a single crystal (Sangeetha et al., arXiv:1607.00247, 2016).", "The measured Weiss temperature is 21.4 K, a mean over directions, by magnetic susceptibility, on a single crystal (Sangeetha et al., arXiv:1607.00247, 2016).", "The measured Weiss temperature is 18.2 K, along c, by magnetic susceptibility, on a single crystal (Sangeetha et al., arXiv:1607.00247, 2016).", "The measured Weiss temperature is 23 K, in the basal plane, by magnetic susceptibility, on a single crystal (Sangeetha et al., arXiv:1607.00247, 2016).", "A real order can be non-collinear, or repeat over a longer distance than any of the few arrangements that are calculated.", "A measured Weiss temperature is the intercept of a fit, and depends on the range that is fitted and on the crystal field as well as on the exchange.", "Measured: Curie-Weiss temperature 20 K."], "structure": {"cell": {"a": 3.778, "c": 10.804}, "sites": [["Eu", "2a", 0, 0, 0], ["Co", "4d", 0, 0.5, 0.25], ["P", "4e", 0, 0, 0.3531]], "relaxed_in": "r²SCAN", "starting_structure": "a calculated one from the Materials Project"}, "ground_state": {"method": "r²SCAN", "program": "dft", "energy_above_hull_meV_per_atom": 0, "magnetic_order": "ferromagnetic", "kind_of_order_is_decided_in_this_method": false}, "notes_on_the_results": {"notes": ["Europium's couplings are weak, so they can be sensitive to the PAW data, to the U, and to the orbitals on which that acts, which here are orthogonalised pseudo-atomic ones.", "In this calculation it is a metal.", "All of one atom's couplings add up to: Eu +21.4, Co +55.6 meV. The model fades them out between 12 and 24 Å, and each sum is of the faded ones, though the chief couplings are given whole. Couplings that aren't listed change these sums markedly.", "In the model this order is stable against every small turn, so no spiral, canting or other order lies lower. But the DFT code, with all the couplings that its k-mesh gives and none faded out, warned that the order is unstable. So it is doubtful that the order holds, though the model keeps it.", "Pairs with the small moments of Co carry 91% of the couplings. Such moments change their size as they turn, which the model leaves out, so the temperatures are rough. Couplings that oppose this order cancel 34% of those that favour it. The Monte Carlo's figure is sensitive to errors in that share.", "The magnons are from linear spin-wave theory without anisotropy, and the stiffness D of ħω = Dq² is 67 meV Å², the geometric mean of three principal values that run from 9.8 to 180. That is an exchange stiffness A of 2.9 pJ/m. But the long waves depend too much on distant couplings for that to be given as a value. The higher magnons would be broadened by the electrons' spin flips.", "The response is on a k-mesh of 1,125 points, with a smearing of 0.1 eV.", "A metal's distant couplings converge slowly. In our test on 142 metals of up to 16 atoms, by the force theorem, a k-mesh 1.5 times as fine, with the couplings faded out by 36 Å, changed the mean-field temperature by a median 1%. It changed those stiffnesses and magnon speeds that we would give as values by a median 3%, and one in ten by over 14%, and it reversed the order's stability against small turns in 9 of the metals.", "The remaining notes are on the crystal's structure and ground state.", "Learned potentials relaxed some other structures of this formula and put them higher, and DFT didn't calculate them, so one may still be lower.", "The magnetic order is undecided, since the lowest states are too close to rank with confidence."]}, "run_times": {"this_property": ["r²SCAN+U single point (5 atoms, 200 k-points, spin-polarised, light settings): 8 s on 4 vCPUs (AMD EPYC).", "r²SCAN+U single point with exchange couplings (5 atoms, 1,125 k-points, spin-polarised): 14 min on 4 vCPUs (Intel Xeon).", "UppASD, classical Heisenberg Monte Carlo temperature scan with the model's ground state and spin waves (3 spins and 3,342 couplings per cell, supercells of some thousands of spins): 9.8 min on 4 vCPUs (AMD EPYC).", "Together these used 97 vCPU-minutes."]}}